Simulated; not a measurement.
{"formula": "Mg2SCl2", "space_group": "P-3m1", "property": "band gap", "method": {"name": "HSE06, without phonons or spin–orbit coupling, but for the values that name the coupling", "program": "dft", "known_error": "In our tests on crystals other than halides to which it gave 4 to 6 eV, HSE06 missed 14 measured band gaps by 0.4 eV on average, nearly always too narrow, and 28 edges of absorption by as much, either way."}, "structure": {"cell": {"a": 3.647, "c": 8.812}, "sites": [["Mg", "2d", "1/3", "2/3", 0.1712], ["S", "1a", 0, 0, 0], ["Cl", "2d", "1/3", "2/3", 0.6751]], "relaxed_in": "r²SCAN+rVV10", "starting_structure": "a calculated one from the Alexandria database"}, "values": {"band_gap_eV": 5.13, "gap_type": "indirect", "valence_top_at": "Γ", "conduction_bottom_at": "M", "least_direct_gap_eV": 5.4, "least_direct_gap_at": "Γ", "band_gap_with_spin_orbit_eV": 5.1}, "ground_state": {"method": "r²SCAN+rVV10", "program": "dft", "energy_above_hull_meV_per_atom": 3, "band_gap_eV": 4.67, "magnetic_order": "none"}, "notes_on_the_results": {"notes": ["The gap with spin–orbit coupling is HSE06's, less the 0.03 eV that the coupling takes from the gap in r²SCAN on this structure."]}, "run_times": {"this_property": ["HSE06 single point with band energies (5 atoms, 75 k-points, bands at 3 k-points): 5 s on 16 vCPUs (AMD EPYC).", "r²SCAN single point, 2 runs (5 atoms): 4 s (144 k-points) and 5 s (450 k-points) on 4 vCPUs (Intel Xeon).", "r²SCAN single point with band energies, 3 runs (5 atoms, 144 k-points): from 4 s (bands at 26 k-points) to 7 s (bands at 100 k-points) on 4 vCPUs (Intel Xeon), summing to 16 s.", "r²SCAN+SOC single point with band energies (5 atoms, 144 k-points, with a search for the band edges over many further k-points): 8 s on 16 vCPUs (Intel Xeon).", "Together these used 5.1 vCPU-minutes.", "Of these, the runs added for a study of the band edges with spin–orbit coupling (methods run: r²SCAN, r²SCAN+SOC) used 3.8 vCPU-minutes.", "A calculation may also rest on runs that weren't added for it."]}}